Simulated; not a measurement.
{"formula": "C11H13BrN2O2S2", "space_group": "P-1", "property": "band gap", "method": {"name": "HSE06, without phonons or spin–orbit coupling, but for the values that name the coupling", "program": "dft", "known_error": ""}, "notes": ["HSE06's band edges were sought on its k-mesh, at points where the ground state's bands lie at or near their edges, and where its own levels pointed to a narrower gap. So a place that symmetry doesn't fix is usually taken from those bands, and is only rough.", "Coordinates of k are in the reciprocal axes of the conventional cell."], "values": {"band_gap_eV": 2.94, "gap_type": "indirect", "valence_top_at": "Γ", "conduction_bottom_at": "near k = (−0.41, 0.58, 0.46)", "least_direct_gap_eV": 2.97, "least_direct_gap_at": "near k = (−0.44, 0.69, 0.25)", "band_gap_with_spin_orbit_eV": 2.94}, "structure": {"cell": {"a": 5.189, "b": 11.38, "c": 12.393, "alpha": 103.88, "beta": 101.03, "gamma": 103.59}, "sites": [["C", "2i", 0.0045, 0.261, 0.0698], ["C", "2i", 0.0318, 0.7235, 0.5313], ["C", "2i", 0.1351, 0.0784, 0.3633], ["C", "2i", 0.2193, 0.3399, 0.8995], ["C", "2i", 0.239, 0.229, 0.9239], ["C", "2i", 0.3309, 0.3743, 0.8142], ["C", "2i", 0.3703, 0.1511, 0.8607], ["C", "2i", 0.4119, 0.6598, 0.3338], ["C", "2i", 0.465, 0.0284, 0.1596], ["C", "2i", 0.4632, 0.3003, 0.751], ["C", "2i", 0.4789, 0.1872, 0.7763], ["H", "2i", 0.0575, 0.7892, 0.8707], ["H", "2i", 0.0603, 0.0963, 0.2824], ["H", "2i", 0.1086, -0.0224, 0.3497], ["H", "2i", 0.1422, 0.3554, 0.1184], ["H", "2i", 0.1194, 0.4, 0.9466], ["H", "2i", 0.1756, 0.7316, 0.9873], ["H", "2i", 0.1578, 0.5749, 0.4555], ["H", "2i", 0.2532, 0.9712, 0.1444], ["H", "2i", 0.3502, 0.1321, 0.4021], ["H", "2i", 0.4163, 0.5674, 0.3431], ["H", "2i", 0.4187, 0.8701, 0.2725], ["H", "2i", 0.4397, 0.9297, 0.7479], ["H", "2i", 0.4643, 0.1013, 0.117], ["O", "2i", 0.1438, 0.1876, 1.0056], ["O", "2i", 0.3811, 0.0466, 0.8927], ["N", "2i", 0.1675, 0.6682, 0.4626], ["N", "2i", 0.2927, 0.7271, 0.395], ["S", "2i", 0.067, 0.882, 0.5388], ["S", "2i", 0.151, 0.3565, 0.398], ["Br", "2i", 0.2868, 0.5263, 0.7847]], "relaxed_in": "r²SCAN+rVV10", "starting_structure": "a measured one from the Crystallography Open Database"}, "ground_state": {"method": "r²SCAN+rVV10", "program": "dft", "energy_above_hull_meV_per_atom": 305, "band_gap_eV": 2.27, "magnetic_order": "none"}, "notes_on_the_results": {"notes": ["Spin–orbit coupling doesn't change the gap in r²SCAN on this structure, and so is taken not to change HSE06's.", "The remaining notes are on the crystal's structure and ground state.", "Its volume ends 6% smaller than in the measured structure from which it began. The calculation leaves out thermal and zero-point expansion."]}, "run_times": {"this_property": ["HSE06 single point with band energies (62 atoms, 20 k-points, bands at 9 k-points): 1.9 min on 32 vCPUs (Intel Xeon).", "r²SCAN single point, 2 runs (62 atoms): 8 s (16 k-points) and 54 s (80 k-points) on 16 vCPUs.", "r²SCAN single point with band energies, 3 runs (62 atoms, 16 k-points): from 13 s (bands at 15 k-points) to 20 s (bands at 82 k-points) on 16 vCPUs (AMD EPYC), summing to 51 s.", "r²SCAN+SOC single point with band energies (62 atoms, 16 k-points, with a search for the band edges over many further k-points): 19 s on 16 vCPUs (AMD EPYC).", "Together these used 98 vCPU-minutes.", "Of these, the runs added for a study of the band edges with spin–orbit coupling (methods run: r²SCAN, r²SCAN+SOC) used 35 vCPU-minutes.", "A calculation may also rest on runs that weren't added for it."]}}